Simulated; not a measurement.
{"formula": "Rb2InBiH", "space_group": "P2_1/m", "property": "relaxed structure and formation energy", "method": {"name": "r²SCAN+rVV10", "program": "dft"}, "notes": ["A learned potential took the relaxation's first steps, and DFT finished it. No distortion of lower symmetry was looked for, except any that an order of spins or orbitals brings, so the crystal may be unstable against one.", "The values with spin–orbit coupling rest on a further run, with no atom moved. All the others leave it out.", "The hull is built from a list of measured and predicted phases of these elements, in the same method. Most of those were relaxed by a learned potential and then loosely by DFT, which in a few left the potential's cell as it was.", "Without spin–orbit coupling, which lowers free atoms of Tl, Pb, Bi and Po, the cohesive energy is too high.", "The states at the Fermi level are averaged over about 0.1 eV.", "The formation energy leaves out zero-point energy, which matters with so much hydrogen.", "A label such as Rb1 counts that element's sites, in the structure's order.", "The formation energy is relative to bcc Rb, fcc In, rhombohedral Bi and H₂ molecules.", "Our list of phases has no other structure of this formula, so none was compared."], "caution": "Some of these results are doubtful; see the notes after them.", "structure": {"cell": {"a": 7.864, "b": 5.874, "c": 9.232, "beta": 130.23}, "sites": [["Rb", "2e", 0.0076, 0.25, 0.172], ["Rb", "2e", 0.2001, 0.25, 0.7586], ["In", "2e", 0.5686, 0.25, 0.6468], ["Bi", "2e", 0.5572, 0.25, 0.3101], ["H", "2e", 0.8873, 0.25, 0.8235]], "relaxed_in": "r²SCAN+rVV10", "before_relaxation": {"source": "a calculated one from the Alexandria database", "space_group": "P2_1/m", "cell": {"a": 7.582, "b": 5.742, "c": 9.008, "beta": 107.23}, "sites": [["Rb", "2e", 0.1231, 0.25, 0.3775], ["Rb", "2e", 0.25, 0.25, 0.9252], ["In", "2e", 0.5695, 0.25, 0.6639], ["Bi", "2e", 0.5955, 0.25, 0.3168], ["H", "2e", 0.8314, 0.25, 0.7817]]}}, "values": {"formation_energy_eV_per_atom": -0.325, "energy_above_hull_meV_per_atom": 59, "cohesive_energy_eV_per_atom": 2.16, "band_gap_eV": 0.0, "states_at_fermi_level_per_eV_per_atom": 0.1, "unenhanced_sommerfeld_coefficient_mJ_per_K2_per_mol_of_atoms": 0.25, "density_g_per_cm3": 5.06, "volume_Å3_per_atom": 32.56, "magnetic_order": "none", "formation_energy_with_spin_orbit_eV_per_atom": -0.32, "band_gap_with_spin_orbit_eV": 0.0, "states_at_fermi_level_with_spin_orbit_per_eV_per_atom": 0.11, "dimensions_of_bonding": 3, "is_polar": false, "nearest_neighbours_Å": {"In–H": 1.91, "Rb–H": 2.7, "In–Bi": 3.05}, "neighbours": {"Rb1": "3 H (1 at 2.70 and 2 at 3.04 Å), 2 Rb at 3.61 Å, 1 Bi at 3.63 Å and 4 In (1 at 3.70, 1 at 3.72 and 2 at 3.92 Å)", "Rb2": "1 H at 2.88 Å, 2 Rb at 3.61 Å, 1 In at 3.65 Å and 4 Bi (2 at 3.77, 1 at 3.92 and 1 at 3.96 Å)", "In": "1 H at 1.91 Å, 3 Bi (1 at 3.05 and 2 at 3.20 Å), 5 Rb at 3.65 to 3.92 Å and 2 In at 3.66 Å", "Bi": "3 In (1 at 3.05 and 2 at 3.20 Å) and 5 Rb at 3.63 to 3.96 Å [1 more Rb at 4.47 Å]", "H": "1 In at 1.91 Å and 4 Rb (1 at 2.70, 1 at 2.88 and 2 at 3.04 Å)"}, "lowest_mixture_of_other_formulas": [{"formula": "Rb3InBi2", "space_group": "Ibam", "share_of_atoms": 0.6, "formation_energy_eV_per_atom": -0.482, "structure_is_from": "Alexandria"}, {"formula": "RbInH2", "space_group": "Cmcm", "share_of_atoms": 0.4, "formation_energy_eV_per_atom": -0.238, "structure_is_from": "OQMD"}], "energy_above_that_mixture_meV_per_atom": 59}, "notes_on_the_results": {"notes": ["The crystal's relaxation moved far from the starting structure.", "No moments survive from a start with parallel spins."], "on_the_method": {"known_error": "On compounds with a large volume per atom in our tests, it missed measured formation enthalpies by 0.06 eV per atom and volumes by 1.7% on average. Its competing phases and elements may have used any of our builds. Put on one zero, their energies agreed within 0.13 meV per atom in nine of ten, but about one magnetic run in fifty ended in another state."}}, "run_times": {"relaxation_and_ground_state": ["The learned potential PET-MAD, first guess at the structure, which DFT may not use (10 atoms): 12 s on 4 vCPUs (AMD EPYC).", "r²SCAN+rVV10 single point, 2 runs (10 atoms): 18 s (24 k-points, spin-polarised) and 20 s (100 k-points, light settings) on 4 vCPUs (Intel Xeon).", "r²SCAN+rVV10 single point, 2 runs (10 atoms): 12 s (100 k-points, spin-polarised, light settings) and 15 s (294 k-points) on 16 vCPUs (Intel Xeon).", "r²SCAN+rVV10 relaxation, 2 runs (10 atoms, 120 k-points): 15 s (7 steps) and 74 s (20 steps) on 16 vCPUs (Intel Xeon).", "r²SCAN+rVV10 single point with band energies (10 atoms, 150 k-points, bands at 216 k-points): 12 s on 16 vCPUs (Intel Xeon).", "r²SCAN+rVV10 single point with density of states (10 atoms, 75 k-points, 600-point k-mesh for the density of states): 11 s on 16 vCPUs (Intel Xeon).", "r²SCAN+rVV10+SOC single point with density of states (10 atoms, 75 k-points, 600-point k-mesh for the density of states): 62 s on 16 vCPUs (Intel Xeon).", "Together these used 57 vCPU-minutes."]}}